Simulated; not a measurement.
{"formula": "Ca3AlSb3", "space_group": "Cmce", "property": "electric field gradients and quadrupole couplings", "method": {"name": "r²SCAN+rVV10", "program": "dft", "known_error": "In our tests on 74 crystals, 83 quadrupole couplings of various elements lay typically 10% from the measured ones, and within 25% four times in five, though small ones can be far off."}, "notes": ["The gradients are for atoms at rest. Vzz is the tensor's principal value of largest size. A coupling is the size of eQVzz/h, for the isotope's tabulated quadrupole moment Q (Stone, IAEA, INDC(NDS)-0833, 2021). A site's number counts its element's sites in the structure's order.", "Spin–orbit coupling is left out, which can move the gradients at and beside Sb. In our tests it moved some heavy elements' by next to nothing, and Bi's in Bi₂Se₃ by over half.", "The remaining notes are on the crystal's structure and ground state.", "Without spin–orbit coupling, a narrow gap in r²SCAN+rVV10 of a compound of Sb, Te, Hg or Tl can be too wide as well as too narrow.", "With spin–orbit coupling a gap in r²SCAN+rVV10 is usually too narrow, so it needn't be nearer the real one than the gap without."], "caution": "Some of these results are doubtful; see the notes after them.", "structure": {"cell": {"a": 19.659, "b": 6.63, "c": 12.959}, "sites": [["Ca", "8f", 0, 0.1926, 0.1452], ["Ca", "16g", 0.1772, 0.2002, 0.8707], ["Al", "8d", 0.413, 0, 0], ["Sb", "8f", 0, 0.2222, 0.3875], ["Sb", "16g", 0.162, 0.2225, 0.6253]], "relaxed_in": "r²SCAN+rVV10", "starting_structure": "a calculated one from the Alexandria database"}, "values": {"sites": {"Ca1": {"Vzz_1e21_V_per_m2": -1.07, "asymmetry": 0.8, "isotope": "43Ca", "quadrupole_coupling_size_MHz": 1.06, "highest_NQR_line_MHz": 0.211}, "Ca2": {"Vzz_1e21_V_per_m2": 0.75, "asymmetry": 0.93, "isotope": "43Ca", "quadrupole_coupling_size_MHz": 0.741, "highest_NQR_line_MHz": 0.144}, "Al": {"Vzz_1e21_V_per_m2": -0.77, "asymmetry": 0.12, "isotope": "27Al", "quadrupole_coupling_size_MHz": 2.74, "highest_NQR_line_MHz": 0.82}, "Sb1": {"Vzz_1e21_V_per_m2": -14.3, "asymmetry": 0.54, "Vzz_axis": "at 90° to its shortest bond (to Al)", "isotope": "121Sb", "quadrupole_coupling_size_MHz": 187, "highest_NQR_line_MHz": 53.5}, "Sb2": {"Vzz_1e21_V_per_m2": 14.7, "asymmetry": 0.34, "Vzz_axis": "towards a neighbouring Al", "isotope": "121Sb", "quadrupole_coupling_size_MHz": 192, "highest_NQR_line_MHz": 56.4}}}, "ground_state": {"method": "r²SCAN+rVV10", "program": "dft", "energy_above_hull_meV_per_atom": 26, "magnetic_order": "none"}, "notes_on_the_results": {"notes": ["By Löwdin's projections, Sb1's p orbital along the axis of Vzz holds 1.49 electrons, and the two across it 1.25 each on average; Sb2's p orbital along the axis of Vzz holds 1.20 electrons, and the two across it 1.47 each on average. These counts move charge from anions to cations, so they compare only between sites with like neighbours, and to about 0.03 electron. In our tests such counts followed large changes of a gradient, but not always those of about 10%.", "Where the asymmetry is near 1, Vzz's sign and axis say little.", "The remaining notes are on the crystal's structure and ground state.", "The crystal lies 26 meV per atom above another structure of this formula, one from the Materials Project in space group Pnma.", "The ground state's band edges weren't searched for again with spin–orbit coupling, so its gap with that may be too wide."]}, "run_times": {"this_property": ["r²SCAN+rVV10 single point with electric field gradients (28 atoms, 48 k-points): 18 s on 16 vCPUs (AMD EPYC).", "r²SCAN+rVV10 single point (28 atoms, 48 k-points): 39 s on 16 vCPUs (Intel Xeon).", "Together these used 15 vCPU-minutes."]}}